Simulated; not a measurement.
{"formula": "HfNbNi2Si4", "space_group": "P4mm", "property": "plasma frequency and Fermi velocity", "method": {"name": "r²SCAN", "program": "The DFT code and BoltzTraP2 26.3.1", "known_error": "In our tests on 28 metals, its plasma frequencies missed the measured ones by 13% in the median and were mostly too high, most of all in the magnets Fe and FeSn, at 1.7 and 2.6 times the measured."}, "notes": ["BoltzTraP2 interpolated the bands from 420 irreducible k-points. The sums over the Fermi surface are at 300 K, without spin–orbit coupling. The plasma frequency is Drude's, unscreened. All electrons are taken to have one mean free path λ, which isn't calculated. Correlations that make electrons heavier are left out.", "These are the figures of the magnetic order that is given, and can change much with that order.", "The remaining notes are on the crystal's structure and ground state.", "r²SCAN can give a metal moments that are too large, or that the real one lacks, and can choose the wrong order."], "caution": "The crystal's structure or ground state is in some doubt; see the notes after the results.", "values": {"plasma_frequency_eV": 2.69, "rms_fermi_velocity_1e5_m_per_s": 3.59, "resistivity_times_mean_free_path_1e-16_ohm_m2": 26.3, "lowest_plasma_frequency_eV": 2.24, "highest_plasma_frequency_eV": 2.88, "resistivity_times_mean_free_path_along_best_axis_1e-16_ohm_m2": 23.1, "resistivity_times_mean_free_path_along_worst_axis_1e-16_ohm_m2": 36.5, "spin_polarisation_of_current_percent": 28}, "structure": {"cell": {"a": 3.594, "c": 8.822}, "sites": [["Hf", "1a", 0, 0, 0], ["Nb", "1b", 0.5, 0.5, 0.4654], ["Ni", "2c", 0.5, 0, 0.7278], ["Si", "1a", 0, 0, 0.5629], ["Si", "1b", 0.5, 0.5, 0.8857], ["Si", "2c", 0.5, 0, 0.2397]], "relaxed_in": "r²SCAN", "starting_structure": "a calculated one from the Open Quantum Materials Database"}, "ground_state": {"method": "r²SCAN", "program": "dft", "energy_above_hull_meV_per_atom": 82, "magnetic_order": "ferromagnetic", "kind_of_order_is_decided_in_this_method": false}, "notes_on_the_results": {"notes": ["The plasma frequency is 2.88 eV in the ab plane and 2.24 along c, with a root mean square of 2.69.", "The resistivity times λ is 23.1 × 10⁻¹⁶ Ω m² in the ab plane and 36.5 along c, with a harmonic mean of 26.3.", "The mean plasma frequency is 2.15 eV for the majority spin and 1.62 eV for the minority spin, which add in squares. In these sums the two spins have 0.18 and 0.12 states per eV and atom, with root-mean-square velocities of 3.73 and 3.38 × 10⁵ m/s. With one relaxation time, the current's spin polarisation is 28%, in favour of the majority spin.", "The remaining notes are on the crystal's structure and ground state.", "The magnetic order is undecided, since the lowest states are too close to rank with confidence."]}, "run_times": {"this_property": ["r²SCAN single point with band energies, 5 runs (8 atoms, 784 k-points, spin-polarised): from 16 s (bands at 75 k-points) to 31 s (bands at 320 k-points) on 16 vCPUs (AMD EPYC), summing to 1.9 min.", "BoltzTraP2, band interpolation and Boltzmann transport, 3 runs (8 atoms, 9 bands): from 5 s (75 irreducible k-points) to 6 s (420 irreducible k-points) on 4 vCPUs (Intel Xeon), summing to 16 s.", "Together these used 32 vCPU-minutes."]}}